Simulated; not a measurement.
{"what": "The passage of one Zn atom through graphene with a divacancy whose 4 rim atoms are replaced by N.", "series": ["Metals through graphene with a divacancy whose 4 rim atoms are replaced by N (the metal changes)", "Zn through openings in graphene (the opening changes)"], "method": "Plane-wave PAW DFT in our DFT code, with a smooth cutoff about 510 eV, Gaussian smearing of 0.05 eV, a dipole correction and a search for lower electronic states at each minimum and top. Structures, and every value that names no other method, are from r²SCAN+rVV10 on a shifted 2×2 k-mesh, at its own lattice constant. The values of HSE06+rVV10, rev-vdW-DF2, RPBE are single points at those structures, and not their own minima or saddles. HSE06's rVV10 has our DFT code's own fitted damping. RPBE has no dispersion. Each value under energies includes the change that r²SCAN+rVV10 gave on a shifted 4×4 k-mesh. The periodic cell is neutral, with one guest, and the sheet free-standing, with no substrate, metal film or field. Energies are static, with no zero-point or thermal terms, and with collinear spin and no spin–orbit coupling.", "search": "The learned potential PET-MAD-S 1.6 proposed the structures: it dropped the atom on up to ten spots of each face (or of one, where they're alike) and put it at 16 random places in the sheet, all within 2.5 Å of the defect's middle. The minima and tops given here were then relaxed in r²SCAN+rVV10, with every atom free and the cell fixed, the tops by a climbing elastic band. The atom was also dropped into the widest channel in r²SCAN+rVV10 itself. The path is the lowest over all those hops, which may be joined through copies by symmetry. Hops that looked far lower than the highest weren't climbed. No path was tried on which the atom stays behind in place of one of the sheet's, so a lower route may exist.", "lab_check": "The barriers are unchecked, as we found no measured one for a metal's passage through a known opening. Against related measurements, mostly on supported sheets or bulk crystals, r²SCAN+rVV10 missed two of our marks. Taking a top under the free atom's energy plus 0.3 eV as passable, it gave 4 of 5 reported outcomes (3 of them inferred with DFT's help), but not the only one that was blocked, Au at bilayer silica. For K on graphene it gave a binding 46% (0.46 eV) stronger, and a height just over 7% lower, than those on graphite, against marks of 25% and 7%. It met our marks on 6 bond lengths in graphene's holes (1.2% off on average; 4 are EXAFS fits of N-doped carbon powders) and on adatoms' sites and magnetism (5 of 6 right, but not Co's site).", "known_errors": "The search can miss a lower path or minimum. A second one, with other random starts and twice the effort, moved 5 of 58 random cases' barriers by over 0.1 eV: one down by 0.4 eV (53%), and four up by 8 to 14%. Another learned potential led DFT to a barrier over 0.1 eV lower in 2 of 27 (by 4 to 5%), and to such a deeper minimum in 1 of 28 (by 7% of its binding). Cells about twice as large moved 10 barriers by 0.05 eV on average (1.5% of their mean, but 45% of the smallest), and their binding energies by up to 7%, though the cases that depend most on the k-mesh weren't among them. In 4 cases VASP, on the same structures, differed by up to 0.02 eV in the barrier (at most 8%) and up to 0.13 eV in the binding energy (29% of that one).", "definitions": "A minimum counts if the guest has pulled none of the sheet's atoms from its place and lies within 3.3 Å of the defect's axis, or else only where no other was found. A landing is the lowest such one that an atom dropped from that side relaxed into, which can lie within the sheet, or at which the proposed paths stopped at over 0.5 Å from the middle on that side, if the way from there has the same top. A barrier is the path's top over that landing, so it leaves out the energy to get away again afterwards. The binding energy is the free atom's and the empty sheet's, less that of the deepest minimum that counts, which needn't lie on the path. A height is over the sheet's middle plane, as that lies about the atom. The solid metal is hcp Zn.", "empty_sheet": {"cell": "C66N4", "unstrained_lattice_constant_A": 2.455, "faces_are_alike": true, "widest_straight_channel_radius_to_the_nuclei_A": 1.92, "buckling_A": 0.3, "cell_moment_muB": {"r²SCAN+rVV10": 0.0, "HSE06+rVV10": 0.0, "rev-vdW-DF2": 0.0, "RPBE": 0.0}, "work_function_of_the_upper_face_eV": 4.51, "about": "This is the lowest form that was found from starts near the plain cut. One whose atoms have hopped to other sites could be lower.", "largest_move_as_the_opening_relaxed_A": 0.17}, "free_atom_moment_muB": {"r²SCAN+rVV10": 0.0, "HSE06+rVV10": 0.0, "rev-vdW-DF2": 0.0, "RPBE": 0.0}, "outcome": "From above the atom relaxes as far as it does from below, so no barrier was found on the way in. What holds it back is the depth of its minimum. In r²SCAN+rVV10 the opening holds the atom 4.0 eV more tightly than the perfect sheet does, so getting away costs more than passing.", "energies": {"barrier_from_above_eV": {"r²SCAN+rVV10": 0.0}, "binding_energy_eV": {"r²SCAN+rVV10": 4.18, "HSE06+rVV10": 4.07, "rev-vdW-DF2": 3.39, "RPBE": 2.57}, "deepest_minimum_over_the_solid_metal_eV": {"r²SCAN+rVV10": -2.5}, "deepest_minimum_over_an_adatom_on_the_perfect_sheet_eV": {"r²SCAN+rVV10": -4.04, "HSE06+rVV10": -3.92, "rev-vdW-DF2": -3.26, "RPBE": -2.67}}, "agreement": {"binding_energy": "The 4 functionals span 1.61 eV (39% of r²SCAN+rVV10's value), and agree on the sign."}, "landing_from_above": {"height_A": -0.01, "nearest_neighbours_A": {"N": [1.94, 1.94, 1.94, 1.94]}, "guest_hirshfeld_moment_muB": 0.0, "guest_bader_charge_e": 1.23, "largest_move_of_a_sheet_atom_A": 0.2, "cell_moment_muB": {"r²SCAN+rVV10": 0.0, "HSE06+rVV10": 0.0, "rev-vdW-DF2": 0.0, "RPBE": 0.0}, "work_function_of_the_upper_face_eV": 4.15}, "structures": {"about": "Cartesian positions in Å, from r²SCAN+rVV10, of the guest and of 24 of the sheet's atoms about its way.", "cell": [[14.728, 0.0, 0.0], [-7.364, 12.755, 0.0], [0.0, 0.0, 14.0]], "empty": ["C -1.75 2.47 -0.07", "N -0.57 1.83 -0.15", "C -1.82 3.90 -0.04", "C 1.82 -3.90 0.04", "N 0.57 -1.83 0.15", "C 1.75 -2.47 0.06", "N 1.87 0.43 -0.15", "C 3.02 -0.27 -0.07", "C 0.58 2.49 -0.12", "C 1.87 1.75 -0.12", "C -0.60 4.62 -0.04", "C 0.62 3.91 -0.06", "C 2.99 -1.72 0.00", "C 4.29 0.38 -0.04", "C 3.08 2.50 -0.06", "C 4.30 1.79 -0.04", "C -4.29 -0.38 0.04", "C -3.08 -2.50 0.06", "C -3.02 0.27 0.06", "N -1.87 -0.43 0.15", "C -2.99 1.72 0.00", "C -0.62 -3.91 0.06", "C -1.87 -1.75 0.12", "C -0.58 -2.49 0.12"], "landing_from_above": ["Zn 0.00 0.00 -0.01", "C -1.74 2.47 0.01", "N -0.52 1.87 0.02", "C -1.81 3.90 0.02", "C 1.81 -3.90 -0.03", "N 0.52 -1.87 -0.04", "C 1.74 -2.47 -0.02", "N 1.88 0.48 0.03", "C 3.01 -0.27 0.02", "C 0.64 2.56 0.04", "C 1.89 1.84 0.04", "C -0.60 4.64 0.03", "C 0.64 3.95 0.04", "C 2.97 -1.72 0.00", "C 4.28 0.38 0.02", "C 3.10 2.53 0.04", "C 4.32 1.80 0.04", "C -4.28 -0.38 -0.02", "C -3.10 -2.53 -0.04", "C -3.01 0.27 -0.02", "N -1.88 -0.48 -0.04", "C -2.97 1.72 0.00", "C -0.64 -3.95 -0.04", "C -1.89 -1.84 -0.04", "C -0.64 -2.56 -0.05"]}, "run_times": ["relaxation with r²SCAN+rVV10 in our DFT code (2 atoms): 4 s on 8 vCPUs (AMD EPYC).", "starting structures, relaxed by the learned potential PET-MAD-S 1.6 (70 atoms): 80 s on 4 vCPUs (AMD EPYC).", "r²SCAN+rVV10 relaxations in our DFT code, with searches for lower electronic states, 8 runs (70 to 71 atoms): 123 to 230 s each on 16 vCPUs (AMD EPYC).", "a search for resting places and paths, by the learned potential PET-MAD-S 1.6 (71 atoms): 80 s on 8 vCPUs (Intel Xeon).", "single points in our DFT code, with searches for lower electronic states, by r²SCAN+rVV10, rev-vdW-DF2, RPBE, 3 runs (1 to 71 atoms): 21 to 377 s each on 16 vCPUs (AMD EPYC).", "HSE06+rVV10 single point in our DFT code, started from r²SCAN+rVV10's, with searches for lower electronic states, 3 runs (1 to 71 atoms): 19 to 43 s each on one H200.", "r²SCAN+rVV10 relaxation of the solid metal in our DFT code (2 atoms): 8 s on 8 vCPUs (AMD EPYC)."]}